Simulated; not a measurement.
{"formula": "FeCo3Si4", "space_group": "R3", "property": "magnetic moments under pressure", "method": {"name": "r²SCAN, from cells of slightly less and more volume with the shape and atoms relaxed, at 0 K", "program": "dft", "known_error": "In our tests of r²SCAN on three strongly magnetic metals, the net moment's fall with pressure was within 12% of the measured one in two of them, but three times too small in YFe₂, and in 29 crystals whose d ln m/d ln V was 1 or more, another meta-GGA found no magnetic order in half, and typically differed by a factor of two in the rest."}, "notes": ["Those differ slightly, which adds to the error of any difference between the runs, and can by itself fail a check.", "The remaining notes are on the crystal's structure and ground state.", "r²SCAN puts the magnetic metals Cr, Fe and Co too low in energy beside many of their compounds, so one that has been made can seem unstable, most of all where that element is among its competing phases.", "r²SCAN can give a metal moments that are too large, or that the real one lacks, and can choose the wrong order."], "caution": "The crystal's structure or ground state is in some doubt; see the notes after the results.", "values": {"log_moment_slope_with_log_volume": 3.43, "hydrostatic_bulk_modulus_GPa": 222}, "structure": {"cell": {"a": 6.225, "c": 7.638}, "sites": [["Fe", "3a", 0, 0, 0], ["Co", "9b", 0.0226, 0.7658, 0.4782], ["Si", "3a", 0, 0, 0.7033], ["Si", "9b", 0.1068, 0.3958, 0.9095]], "relaxed_in": "r²SCAN", "starting_structure": "a calculated one from the Open Quantum Materials Database"}, "ground_state": {"method": "r²SCAN", "program": "dft", "energy_above_hull_meV_per_atom": 10, "magnetic_order": "antiferromagnetic"}, "notes_on_the_results": {"notes": ["With 2% less and more volume (steps of 0.02 in ln V), and the shape and atoms relaxed, in the same magnetic order, the pressure changes by +4.66 and −4.20 GPa, which is a bulk modulus of 222 GPa. Each 1% of volume changes a by 0.33% and c by 0.33%.", "The integral of the spin density's size, which is 0.36 μB per atom, changes by −7.02% when squeezed and by +6.70% when stretched, so d ln m/d ln V is 3.43.", "The remaining notes are on the crystal's structure and ground state.", "In its magnetic order, a distortion shifts atoms by up to 0.02 Å, which is averaged out in the structure that is given."]}, "run_times": {"this_property": ["r²SCAN relaxation in a fixed cell, 3 runs (32 atoms, 256 k-points, spin-polarised): from 88 s (1 step) to 2.5 min (4 steps) on 16 vCPUs (AMD EPYC), summing to 6.0 min.", "r²SCAN relaxation in a fixed cell, 2 runs (32 atoms, 256 k-points, spin-polarised, 4 steps): 5.0 to 6.5 min each on 16 vCPUs (AMD EPYC).", "Together these used 4.7 vCPU-hours."]}}